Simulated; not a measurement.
{"material": "TiAl(101) on Mo₂N(101) (anti-anatase structure)", "family": "metal films on ceramics with which they would react", "design": {"metal": "TiAl(101)", "substrate": "Mo2N(101)"}, "interface": "TiAl(101) on Mo₂N(101) (anti-anatase structure)", "metal_structure": "L1₀", "model": "A clean film on a clean face, at 0 K. It is strained to a common cell with at least six of its atoms to a layer, and never to a smaller one or a multiple of that, even where the two lattices match, so it usually meets the face at many different sites. The work of adhesion is the work to part them, or twice the metal's surface energy if that is less. The contact angle follows from it by the Young–Dupré equation.", "method": "r²SCAN+rVV10 with PAW at 450 eV, in the DFT code. The learned potential PET-MAD searched for the face's reconstruction and the film's placing, and DFT relaxed the lowest that it found, with the ceramic's lower half held and the film's outer layers rigid. There is no dipole correction. Each material's crystal and surface energy, and an insulator's band edges, were calculated once beforehand, and aren't among this design's timed runs.", "check_against_measurements": {"summary": "This method failed its check. On 45 pairs that would react, changes in the work of adhesion were 1.3 J/m² from those of liquid drops, mostly read at second hand, where 0.45 was allowed and predicting none gives 0.94. Under half of the large changes had the right sign. The drops' works were divided by 0.78, for temperature. A real drop lies on the products of its reaction, while this film lies on the unreacted crystal. The angle was not scored, and the height and any barrier are unchecked.", "properties": {}}, "warnings": ["The film is perfectly ordered, and none of its elements is let gather at a face. Its contact angle is only formal."], "work_of_adhesion_J_per_m2": 4.09, "work_to_part_J_per_m2": 4.23, "work_to_part_before_sides_relax_J_per_m2": 5.68, "work_to_part_by_PET_MAD_J_per_m2": 3.73, "given_back_as_sides_relax_J_per_m2": {"film": 0.72, "ceramic": 0.74}, "contact_angle_degrees": 0, "metal_surface_energy_J_per_m2": 2.05, "ceramic_surface_energy_mean_of_both_faces_J_per_m2": 2.63, "first_layer_above_highest_ceramic_atom_angstrom": 1.15, "first_layer_to_nearest_ceramic_atom": {"Al–Mo": {"least_angstrom": 2.57, "mean_angstrom": 2.62, "film_atoms": 4, "film_atoms_near_the_least": 4, "near_means_within_angstrom": 0.35}, "Al–N": {"least_angstrom": 1.99, "mean_angstrom": 2.19, "film_atoms": 4, "film_atoms_near_the_least": 3, "near_means_within_angstrom": 0.35}, "Ti–Mo": {"least_angstrom": 2.44, "mean_angstrom": 2.63, "film_atoms": 4, "film_atoms_near_the_least": 3, "near_means_within_angstrom": 0.35}, "Ti–N": {"least_angstrom": 1.98, "mean_angstrom": 2.04, "film_atoms": 4, "film_atoms_near_the_least": 4, "near_means_within_angstrom": 0.35}}, "in_the_top_angstrom_of_a_cell_of_the_bare_face": "1 N and 1 Mo", "area_angstrom2": 57.2, "film_principal_strains": [0.0404, -0.0075], "angle_as_laid_between_film_shortest_in_plane_bond_and_face_shortest_repeat_degrees": 22.9, "k_mesh": [5, 2, 1], "crystals": ["Mo₂N is indexed in I41/amd, with a = 4.248 Å, c = 7.903 Å, as DFT relaxed it. It started from the Crystallography Open Database's entry 1541975, which PET-MAD relaxed first.", "TiAl is indexed in P4/mmm, with a = 2.806 Å, c = 4.057 Å, as DFT relaxed it. It started from the Materials Project's entry mp-1953, which PET-MAD relaxed first."], "structure_relaxed_by_PET_MAD": {"cell_angstrom": [[-3.146, 3.839, 0.0], [-8.599, -7.678, 0.0], [0.0, 0.0, 29.651]], "elements": ["Mo", "Mo", "Mo", "N", "N", "N", "N", "N", "N", "Mo", "Mo", "Mo", "Mo", "Mo", "Mo", "Mo", "Mo", "Mo", "Mo", "Mo", "Mo", "N", "N", "N", "N", "N", "N", "Mo", "Mo", "Mo", "Mo", "Mo", "Mo", "Mo", "Mo", "Mo", "Mo", "Mo", "Mo", "N", "N", "N", "N", "N", "N", "Mo", "Mo", "Mo", "Mo", "Mo", "Mo", "Mo", "Mo", "Mo", "Ti", "Ti", "Ti", "Ti", "Al", "Al", "Al", "Al", "Ti", "Ti", "Ti", "Ti", "Al", "Al", "Al", "Al", "Ti", "Ti", "Ti", "Ti", "Al", "Al", "Al", "Al", "Ti", "Ti", "Ti", "Ti", "Al", "Al", "Al", "Al"], "positions_angstrom": [[-7.178, -3.659, 5.693], [-0.397, 0.18, 5.693], [-5.361, 0.18, 5.693], [-6.268, -1.743, 5.5], [-8.086, -5.582, 5.5], [-4.451, 2.096, 5.5], [-8.862, -2.866, 6.407], [-2.081, 0.973, 6.407], [-3.898, -2.866, 6.407], [-7.908, -0.969, 6.519], [-9.726, -4.809, 6.519], [-2.945, -0.969, 6.519], [-7.304, -5.95, 7.386], [-3.668, 1.728, 7.386], [-5.486, -2.111, 7.386], [-7.795, -3.372, 8.244], [-1.014, 0.467, 8.244], [-5.978, 0.467, 8.244], [-5.272, -4.564, 9.161], [-10.236, -4.564, 9.161], [-3.454, -0.724, 9.161], [-9.44, -2.593, 9.241], [-2.659, 1.246, 9.241], [-4.477, -2.593, 9.241], [-6.956, -3.756, 10.17], [-0.175, 0.083, 10.17], [-5.139, 0.083, 10.17], [-6.135, -1.795, 10.222], [-7.953, -5.634, 10.222], [-4.318, 2.044, 10.222], [-8.652, -2.936, 11.168], [-1.891, 0.87, 11.173], [-3.685, -2.964, 11.163], [-5.93, -4.236, 12.043], [-10.87, -4.253, 11.989], [-4.094, -0.418, 12.055], [-6.699, -1.517, 12.905], [-8.522, -5.36, 12.852], [-1.735, -1.551, 12.856], [-7.642, -3.424, 12.927], [-0.831, 0.406, 12.868], [-5.775, 0.381, 12.974], [-9.729, -1.731, 15.888], [-2.115, 2.41, 16.051], [-4.237, -1.75, 15.892], [-9.309, -2.732, 13.994], [-2.382, 1.195, 13.984], [-4.223, -2.695, 13.99], [-6.785, -3.809, 14.735], [-11.71, -4.008, 14.656], [-4.93, -0.062, 14.83], [-7.644, -1.193, 15.281], [-8.736, -5.3, 15.476], [-2.391, -1.078, 15.307], [-3.771, 1.983, 16.979], [-6.463, 0.709, 17.082], [-8.592, -1.119, 17.545], [-10.379, -3.346, 16.932], [-1.374, 0.819, 17.087], [-3.864, -0.514, 17.455], [-5.88, -2.156, 17.046], [-7.856, -3.787, 17.398], [-2.13, -0.041, 19.518], [-4.294, -1.983, 19.61], [-6.464, -3.76, 19.656], [-8.586, -5.741, 19.42], [-2.618, 2.873, 19.499], [-4.778, 0.97, 19.529], [-6.856, -0.897, 19.578], [-9.155, -2.881, 19.56], [-3.135, 1.296, 21.843], [-5.285, -0.624, 21.843], [-7.434, -2.544, 21.843], [-9.584, -4.463, 21.843], [-3.633, 4.175, 21.843], [-5.783, 2.255, 21.843], [-7.932, 0.336, 21.843], [-10.082, -1.584, 21.843], [-4.153, 2.538, 24.151], [-6.303, 0.618, 24.151], [-8.452, -1.301, 24.151], [-10.602, -3.221, 24.151], [-1.505, 1.578, 24.151], [-3.655, -0.342, 24.151], [-5.804, -2.261, 24.151], [-7.954, -4.181, 24.151]]}, "structure_relaxed_by_DFT": {"cell_angstrom": [[-3.146, 3.839, 0.0], [-8.599, -7.678, 0.0], [0.0, 0.0, 29.651]], "elements": ["Mo", "Mo", "Mo", "N", "N", "N", "N", "N", "N", "Mo", "Mo", "Mo", "Mo", "Mo", "Mo", "Mo", "Mo", "Mo", "Mo", "Mo", "Mo", "N", "N", "N", "N", "N", "N", "Mo", "Mo", "Mo", "Mo", "Mo", "Mo", "Mo", "Mo", "Mo", "Mo", "Mo", "Mo", "N", "N", "N", "N", "N", "N", "Mo", "Mo", "Mo", "Mo", "Mo", "Mo", "Mo", "Mo", "Mo", "Ti", "Ti", "Ti", "Ti", "Al", "Al", "Al", "Al", "Ti", "Ti", "Ti", "Ti", "Al", "Al", "Al", "Al", "Ti", "Ti", "Ti", "Ti", "Al", "Al", "Al", "Al", "Ti", "Ti", "Ti", "Ti", "Al", "Al", "Al", "Al"], "positions_angstrom": [[-7.178, -3.659, 5.693], [-0.397, 0.18, 5.693], [-5.361, 0.18, 5.693], [-6.268, -1.743, 5.5], [-8.086, -5.582, 5.5], [-4.451, 2.096, 5.5], [-8.862, -2.866, 6.407], [-2.081, 0.973, 6.407], [-3.898, -2.866, 6.407], [-7.908, -0.969, 6.519], [-9.726, -4.809, 6.519], [-2.945, -0.969, 6.519], [-7.304, -5.95, 7.386], [-3.668, 1.728, 7.386], [-5.486, -2.111, 7.386], [-7.795, -3.372, 8.244], [-1.014, 0.467, 8.244], [-5.978, 0.467, 8.244], [-5.272, -4.564, 9.161], [-10.236, -4.564, 9.161], [-3.454, -0.724, 9.161], [-9.44, -2.593, 9.241], [-2.659, 1.246, 9.241], [-4.477, -2.593, 9.241], [-6.956, -3.756, 10.17], [-0.175, 0.083, 10.17], [-5.139, 0.083, 10.17], [-6.135, -1.795, 10.222], [-7.953, -5.634, 10.222], [-4.318, 2.044, 10.222], [-8.625, -2.939, 11.151], [-1.884, 0.846, 11.168], [-3.674, -2.961, 11.155], [-5.927, -4.249, 12.03], [-10.857, -4.248, 11.993], [-4.09, -0.41, 12.028], [-6.669, -1.531, 12.901], [-8.552, -5.344, 12.841], [-1.708, -1.582, 12.854], [-7.642, -3.44, 12.921], [-0.829, 0.401, 12.869], [-5.79, 0.368, 12.976], [-9.72, -1.762, 15.829], [-2.146, 2.384, 16.022], [-4.276, -1.751, 15.882], [-9.321, -2.737, 13.97], [-2.392, 1.202, 13.969], [-4.267, -2.658, 13.965], [-6.801, -3.822, 14.736], [-11.712, -4.016, 14.642], [-4.96, -0.048, 14.827], [-7.64, -1.182, 15.274], [-8.755, -5.289, 15.462], [-2.447, -1.072, 15.244], [-3.844, 2.013, 16.976], [-6.474, 0.706, 17.057], [-8.646, -1.103, 17.49], [-10.428, -3.326, 16.925], [-1.442, 0.845, 17.062], [-3.847, -0.518, 17.426], [-5.887, -2.175, 17.038], [-7.899, -3.775, 17.384], [-2.121, -0.085, 19.492], [-4.279, -2.036, 19.582], [-6.443, -3.783, 19.627], [-8.578, -5.77, 19.36], [-2.59, 2.831, 19.464], [-4.764, 0.919, 19.502], [-6.846, -0.936, 19.532], [-9.134, -2.896, 19.524], [-3.113, 1.261, 21.803], [-5.263, -0.659, 21.803], [-7.413, -2.578, 21.803], [-9.562, -4.498, 21.803], [-3.612, 4.14, 21.803], [-5.761, 2.22, 21.803], [-7.911, 0.301, 21.803], [-10.061, -1.619, 21.803], [-4.132, 2.503, 24.11], [-6.281, 0.584, 24.11], [-8.431, -1.336, 24.11], [-10.581, -3.256, 24.11], [-1.484, 1.543, 24.11], [-3.633, -0.376, 24.11], [-5.783, -2.296, 24.11], [-7.933, -4.216, 24.11]]}, "work_of_adhesion_is_capped": "The calculated work to part is larger than the metal's own work of cohesion, so the work of adhesion is the latter. The work to part is the interface's, and a margin of under about 0.1 J/m² doesn't settle which would break first.", "notes_on_the_results": {"warnings": ["The ceramic's top, from which the height is taken, is at its highest N, and 0.23 Å above the bare face's. Of the atoms in its outer 1 Å, 2 of 3 N have risen by 0.16 to 0.33 Å, 1 of 4 Mo has risen by 0.19 Å and 2 of 4 Mo have sunk by 0.16 to 0.18 Å. The rest have kept their heights within 0.1 Å.", "By PET-MAD's energies of known phases, these two would react, by 0.57 eV an atom. This is their contact before any new phase has grown."]}, "run_times": ["search of a film's placings with PET-MAD (86 atoms): 83 s on 16 vCPUs (AMD EPYC).", "r²SCAN+rVV10 relaxation of a slab, 5 runs (32 to 86 atoms): 58 to 476 s each on 16 vCPUs (AMD EPYC, Intel Xeon)."]}